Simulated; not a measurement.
{"formula": "YGa5", "space_group": "Cmmm", "property": "orbital make-up of the electronic states", "method": {"name": "r²SCAN, with Löwdin's projections of the states", "program": "our DFT code", "known_error": "In our tests on 61 crystals, our DFT code and VASP agreed within 0.05 eV on a centre and 1 point on a share nine times in ten, but another choice of orbitals often changes a share by 10 to 60% of itself, and typically moves a centre by 0.1 eV, or by 0.3 for an early metal's d and 0.7 for a metal's p."}, "notes": ["Our DFT code projects the states on free atoms' orbitals, made orthogonal by Löwdin's method, and our own script averages over energy, so counts and shares are approximate.", "A shell's centre is the mean energy of the middle 80% of its filled states, over all its element's atoms, and its marks are the means around their 10% and 90% points. Its count includes its share of the bonds, so a formally empty shell has one too.", "Energies are from the Fermi level, and states are counted down to −17 eV. A shell may have gaps between its marks, so its centre is a mean and needn't be a level. Weight in a distant band can pull a mark far out, and the centre too.", "Densities of states are of both spins, and are converged to about 5%, except beside narrow peaks and in dips. Those at the Fermi level are averaged over about 0.1 eV, so beside a steep edge they take in its tail.", "The rest of the states lies in shells that aren't named, such as most elements' outer s, or in no orbital, as between the atoms. Most metals' empty p shells aren't projected on, so their neighbours' counts and shares take in part of that weight.", "The d shell of Y is wide enough to take in part of the neighbours' states, so its weight in the filled states and at the Fermi level can be too high."], "structure": {"cell": {"a": 4.191, "b": 12.054, "c": 4.455}, "sites": [["Y", "2a", 0, 0, 0], ["Ga", "2c", 0.5, 0, 0.5], ["Ga", "4i", 0, 0.317, 0], ["Ga", "4j", 0, 0.1739, 0.5]], "relaxed_in": "r²SCAN", "starting_structure": "a calculated one from the Alexandria database"}, "values": {"filled_shells": {"Y 4d": {"electrons_per_atom": 2.4, "centre_eV": -2.83, "lower_mark_eV": -6.9, "upper_mark_eV": -0.5}, "Ga 4s": {"electrons_per_atom": 1.1, "centre_eV": -5.88, "lower_mark_eV": -10.0, "upper_mark_eV": -1.6}, "Ga 4p": {"electrons_per_atom": 1.9, "centre_eV": -3.94, "lower_mark_eV": -8.9, "upper_mark_eV": -0.8}}, "states_at_the_fermi_level_per_eV_per_atom": 0.38, "mean_states_per_eV_per_atom_in_ranges_from_the_fermi_level": {"−1.5 to 0 eV": 0.37, "−0.3 to 0 eV": 0.33, "0 to 0.3 eV": 0.36, "0 to 1.5 eV": 0.45}, "shares_at_the_fermi_level_percent": {"Ga 4p": 58, "Y 4d": 21, "Ga 4s": 18, "the rest": 3}, "states_at_the_fermi_level_per_eV_per_atom_of_its_element": {"Y 4d": 0.48, "Ga 4s": 0.081, "Ga 4p": 0.27}}, "ground_state": {"method": "r²SCAN", "program": "our DFT code", "energy_above_hull_meV_per_atom": 128, "magnetic_order": "none"}, "notes_on_the_results": {"notes": ["Within 1.5 eV of the Fermi level the density of states, per eV and atom and averaged over about 0.1 eV, is highest (0.59) at +1.30 eV. Within 1.5 eV of the Fermi level it is lowest (0.30) at −0.30 eV."]}, "run_times": {"this_property": ["Our DFT code, r²SCAN single point with density of states (6 atoms, 648 k-points, 4,335-point k-mesh for the density of states): 9 s on 16 vCPUs (AMD EPYC)."]}}